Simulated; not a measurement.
{"material": "Sb(0001) on Li-ended LiAlO₂(101) (γ-LiAlO₂ structure)", "family": "metal films on oxides and halides", "design": {"metal": "Sb(0001)", "substrate": "LiAlO2(101):Li"}, "interface": "Sb(0001) on Li-ended LiAlO₂(101) (γ-LiAlO₂ structure)", "metal_structure": "α-arsenic", "model": "A clean film on a clean face, at 0 K. It is strained to a common cell with at least six of its atoms to a layer, and never to a smaller one or a multiple of that, even where the two lattices match, so it usually meets the face at many different sites. The work of adhesion is the work to part them, or twice the metal's surface energy if that is less. The contact angle follows from it by the Young–Dupré equation.", "method": "r²SCAN+rVV10 with PAW at 450 eV, in the DFT code. The learned potential PET-MAD searched for the face's reconstruction and the film's placing, and DFT relaxed the lowest that it found, with the ceramic's lower half held and the film's outer layers rigid. There is no dipole correction. Each material's crystal and surface energy, and an insulator's band edges, were calculated once beforehand, and aren't among this design's timed runs.", "check_against_measurements": {"summary": "The work of adhesion was compared with published wetting, mostly read at second hand (Harding 1970, Ogino 1973, Li 1992, Gladkikh 2015, and others). Nearly all is of liquid drops, whose works were divided by 0.78, the median ratio of the liquids' measured tensions to the calculated surface energies. On 46 pairs, changes were 0.73 J/m² off, against 0.84 for predicting none, but changes of substrate alone were no better than predicting none, and Fe, Co and Ni on silica came out about 1 J/m² too low. So the least change is supported only for a change of metal. A single contact angle, fitted to all pairs, does better, at 0.60. Pairs that reacted in the laboratory were left out, though some are allowed here, such as Ti on MgO. The angle was not scored, and the height and the barrier are unchecked. Three pairs that were found later, on Y₂O₃ and BaTiO₃, were missed by 0.4 to 0.6 J/m², and leave those figures nearly as they are. Only 16 of the listed crystals were compared, so the rest are unchecked, as are films of Sb, Bi and compounds.", "properties": {"work of adhesion": {"bar": "missed, with an error in a change of 0.73 J/m² where at most 0.45 was allowed, and 73% of signs right where 80% were needed", "least_change_taken_as_resolved": "0.8 J/m²"}}, "failed": {"a work of adhesion's change between two substrates": "an error in a change of 0.68 J/m², against a bar of 0.45 and 0.60 for predicting no change"}}, "warnings": ["This face's ending names its highest atoms, or an ionic crystal's highest cation, which needn't make up its whole outer plane."], "work_of_adhesion_J_per_m2": 0.23, "work_to_part_J_per_m2": 0.23, "work_to_part_before_sides_relax_J_per_m2": 0.25, "work_to_part_by_PET_MAD_J_per_m2": 0.15, "given_back_as_sides_relax_J_per_m2": {"film": 0.01, "ceramic": 0.0}, "contact_angle_degrees": 103, "metal_surface_energy_J_per_m2": 0.3, "ceramic_surface_energy_mean_of_both_faces_J_per_m2": 1.73, "first_layer_above_highest_ceramic_atom_angstrom": 2.45, "first_layer_to_nearest_ceramic_atom": {"Sb–O": {"least_angstrom": 3.23, "mean_angstrom": 3.84, "film_atoms": 8, "film_atoms_near_the_least": 2, "near_means_within_angstrom": 0.35}, "Sb–Al": {"least_angstrom": 4.29, "mean_angstrom": 4.96, "film_atoms": 8, "film_atoms_near_the_least": 1, "near_means_within_angstrom": 0.35}, "Sb–Li": {"least_angstrom": 2.82, "mean_angstrom": 3.53, "film_atoms": 8, "film_atoms_near_the_least": 2, "near_means_within_angstrom": 0.35}}, "in_the_top_angstrom_of_a_cell_of_the_bare_face": "2 Li and 2 O", "area_angstrom2": 124.7, "film_principal_strains": [0.0291, -0.0664], "angle_as_laid_between_film_shortest_in_plane_bond_and_face_shortest_repeat_degrees": 27.6, "k_mesh": [3, 2, 1], "electron_barrier_with_HSE06_edges_eV": 3.73, "ceramic_HSE06_gap_on_its_mesh_eV": 6.59, "barrier_range_over_the_middle_atoms_eV": 0.39, "barrier_definition": "The bulk's HSE06 conduction edge, lined up on the electrostatic potential at the slab's middle atoms, less the slab's r²SCAN+rVV10 Fermi level. The range is the span of those atoms' line-ups. That span is between single sites of a thin, relaxed slab, and isn't the mean's error. In 173 test designs the innermost atoms alone moved the mean by at most about 0.25 eV.", "bulk_HSE06_and_r2SCAN_edges_seconds_on_16_CPUs": 29, "crystals": ["LiAlO₂ is indexed in P41212, with a = 5.143 Å, c = 6.233 Å, as DFT relaxed it. It started from the Crystallography Open Database's entry 4002659, which PET-MAD relaxed first.", "Sb is indexed in R-3m, with a = 4.328 Å, c = 11.344 Å, as DFT relaxed it. It started from the Crystallography Open Database's entry 9009655, which PET-MAD relaxed first."], "structure_relaxed_by_PET_MAD": {"cell_angstrom": [[-8.081, 0.0, 0.0], [0.0, -15.428, 0.0], [0.0, 0.0, 34.627]], "elements": ["O", "O", "O", "Al", "Al", "Al", "O", "O", "O", "O", "O", "O", "Al", "Al", "Al", "Al", "Al", "Al", "O", "O", "O", "O", "O", "O", "Al", "Al", "Al", "O", "O", "O", "Li", "Li", "Li", "O", "O", "O", "Li", "Li", "Li", "Li", "Li", "Li", "O", "O", "O", "Li", "Li", "Li", "O", "O", "O", "Al", "Al", "Al", "O", "O", "O", "O", "O", "O", "Al", "Al", "Al", "Al", "Al", "Al", "O", "O", "O", "O", "O", "O", "Al", "Al", "Al", "O", "O", "O", "Li", "Li", "Li", "O", "O", "O", "Li", "Li", "Li", "Li", "Li", "Li", "O", "O", "O", "Li", "Li", "Li", "O", "O", "O", "Al", "Al", "Al", "O", "O", "O", "O", "O", "O", "Al", "Al", "Al", "Al", "Al", "Al", "O", "O", "O", "O", "O", "O", "Al", "Al", "Al", "O", "O", "O", "Li", "Li", "Li", "O", "O", "O", "Li", "Li", "Li", "Li", "Li", "Li", "O", "O", "O", "Li", "Li", "Li", "Sb", "Sb", "Sb", "Sb", "Sb", "Sb", "Sb", "Sb", "Sb", "Sb", "Sb", "Sb", "Sb", "Sb", "Sb", "Sb", "Sb", "Sb", "Sb", "Sb", "Sb", "Sb", "Sb", "Sb", "Sb", "Sb", "Sb", "Sb", "Sb", "Sb", "Sb", "Sb", "Sb", "Sb", "Sb", "Sb", "Sb", "Sb", "Sb", "Sb", "Sb", "Sb", "Sb", "Sb", "Sb", "Sb", "Sb", "Sb"], "positions_angstrom": [[-4.962, -8.987, 5.5], [-4.962, -3.844, 5.5], [-4.962, -14.129, 5.5], [-6.441, -9.545, 6.029], [-6.441, -4.403, 6.029], [-6.441, -14.688, 6.029], [-7.016, -5.974, 5.919], [-7.016, -0.831, 5.919], [-7.016, -11.116, 5.919], [-2.26, -9.389, 6.5], [-2.26, -4.246, 6.5], [-2.26, -14.532, 6.5], [-2.227, -5.906, 6.811], [-2.227, -0.763, 6.811], [-2.227, -11.049, 6.811], [-3.824, -8.58, 6.714], [-3.824, -3.437, 6.714], [-3.824, -13.723, 6.714], [-3.62, -6.849, 6.876], [-3.62, -1.706, 6.876], [-3.62, -11.992, 6.876], [-7.287, -8.594, 7.191], [-7.287, -3.451, 7.191], [-7.287, -13.737, 7.191], [-7.358, -6.844, 7.348], [-7.358, -1.701, 7.348], [-7.358, -11.986, 7.348], [-0.974, -6.59, 7.739], [-0.974, -1.447, 7.739], [-0.974, -11.732, 7.739], [-1.046, -8.687, 7.747], [-1.046, -3.544, 7.747], [-1.046, -13.83, 7.747], [-4.386, -9.198, 8.312], [-4.386, -4.056, 8.312], [-4.386, -14.341, 8.312], [-4.598, -6.108, 8.351], [-4.598, -0.965, 8.351], [-4.598, -11.25, 8.351], [-6.155, -8.644, 8.861], [-6.155, -3.502, 8.861], [-6.155, -13.787, 8.861], [-6.369, -6.605, 8.8], [-6.369, -1.463, 8.8], [-6.369, -11.748, 8.8], [-1.721, -6.755, 9.482], [-1.721, -1.612, 9.482], [-1.721, -11.898, 9.482], [-1.756, -8.794, 9.534], [-1.756, -3.651, 9.534], [-1.756, -13.937, 9.534], [-3.392, -9.374, 9.764], [-3.392, -4.231, 9.764], [-3.392, -14.517, 9.764], [-3.394, -5.992, 9.971], [-3.394, -0.849, 9.971], [-3.394, -11.135, 9.971], [-7.113, -9.42, 10.343], [-7.113, -4.277, 10.343], [-7.113, -14.562, 10.343], [-6.919, -6.032, 10.374], [-6.919, -0.89, 10.374], [-6.919, -11.175, 10.374], [-0.527, -8.615, 10.778], [-0.527, -3.472, 10.778], [-0.527, -13.757, 10.778], [-0.321, -6.861, 10.824], [-0.321, -1.718, 10.824], [-0.321, -12.004, 10.824], [-4.084, -8.567, 11.161], [-4.084, -3.424, 11.161], [-4.084, -13.71, 11.161], [-4.077, -6.813, 11.372], [-4.077, -1.671, 11.372], [-4.077, -11.956, 11.372], [-5.701, -6.217, 11.632], [-5.701, -1.075, 11.631], [-5.701, -11.358, 11.632], [-5.728, -9.326, 11.836], [-5.727, -4.189, 11.828], [-5.728, -14.469, 11.837], [-1.086, -9.197, 12.342], [-1.081, -4.056, 12.344], [-1.092, -14.344, 12.338], [-1.236, -6.127, 12.378], [-1.243, -0.978, 12.372], [-1.24, -11.262, 12.373], [-2.895, -8.676, 12.819], [-2.889, -3.54, 12.814], [-2.899, -13.823, 12.826], [-3.053, -6.632, 12.791], [-3.062, -1.479, 12.795], [-3.054, -11.769, 12.791], [-6.479, -6.765, 13.316], [-6.492, -1.64, 13.296], [-6.486, -11.898, 13.309], [-6.517, -8.766, 13.484], [-6.513, -3.629, 13.471], [-6.523, -13.9, 13.48], [-0.052, -9.392, 13.765], [-0.046, -4.256, 13.769], [-0.054, -14.537, 13.759], [-0.036, -6.018, 13.96], [-0.034, -0.872, 13.948], [-0.042, -11.153, 13.958], [-3.835, -9.422, 14.368], [-3.825, -4.29, 14.353], [-3.859, -14.571, 14.384], [-3.563, -6.058, 14.378], [-3.578, -0.909, 14.381], [-3.57, -11.187, 14.372], [-5.342, -8.595, 14.816], [-5.329, -3.462, 14.794], [-5.355, -13.711, 14.818], [-5.07, -6.844, 14.805], [-5.08, -1.706, 14.806], [-5.079, -11.966, 14.792], [-0.756, -8.617, 15.206], [-0.747, -3.476, 15.205], [-0.774, -13.763, 15.187], [-0.674, -6.835, 15.428], [-0.681, -1.693, 15.412], [-0.688, -11.986, 15.412], [-2.302, -6.187, 15.583], [-2.308, -1.046, 15.575], [-2.312, -11.33, 15.577], [-2.41, -9.38, 15.673], [-2.404, -4.233, 15.664], [-2.414, -14.527, 15.666], [-6.03, -9.148, 16.307], [-6.002, -4.015, 16.286], [-6.062, -14.245, 16.305], [-5.983, -5.82, 16.07], [-6.056, -0.617, 15.963], [-5.995, -10.97, 16.079], [-6.562, -7.745, 17.329], [-6.515, -2.56, 17.215], [-6.654, -12.908, 17.386], [-7.656, -6.419, 16.718], [-7.654, -1.254, 16.681], [-7.676, -11.575, 16.708], [-7.775, -4.54, 16.591], [-7.845, -14.824, 16.566], [-7.805, -9.702, 16.534], [-9.168, -6.891, 19.707], [-7.196, -18.501, 19.898], [-9.166, -14.589, 19.684], [-7.117, -10.665, 19.781], [-5.16, -6.896, 19.852], [-11.231, -18.467, 19.714], [-5.131, -14.61, 19.718], [-11.215, -10.704, 19.711], [-7.202, -5.594, 21.371], [-5.131, -17.116, 21.321], [-7.156, -13.259, 21.255], [-5.098, -9.401, 21.376], [-11.178, -5.529, 21.292], [-9.239, -17.083, 21.267], [-11.185, -13.234, 21.234], [-9.2, -9.387, 21.299], [-11.201, -7.884, 23.836], [-9.181, -4.027, 23.836], [-11.201, -15.598, 23.836], [-9.181, -11.741, 23.836], [-7.161, -7.884, 23.836], [-5.141, -4.027, 23.836], [-7.161, -15.598, 23.836], [-5.141, -11.741, 23.836], [-9.181, -6.599, 25.346], [-7.161, -18.17, 25.346], [-9.181, -14.313, 25.346], [-7.161, -10.456, 25.346], [-5.141, -6.599, 25.346], [-11.201, -18.17, 25.346], [-5.141, -14.313, 25.346], [-11.201, -10.456, 25.346], [-7.161, -5.313, 27.617], [-5.141, -16.884, 27.617], [-7.161, -13.027, 27.617], [-5.141, -9.17, 27.617], [-11.201, -5.313, 27.617], [-9.181, -16.884, 27.617], [-11.201, -13.027, 27.617], [-9.181, -9.17, 27.617], [-11.201, -7.884, 29.127], [-9.181, -4.027, 29.127], [-11.201, -15.598, 29.127], [-9.181, -11.741, 29.127], [-7.161, -7.884, 29.127], [-5.141, -4.027, 29.127], [-7.161, -15.598, 29.127], [-5.141, -11.741, 29.127]]}, "structure_relaxed_by_DFT": {"cell_angstrom": [[-8.081, 0.0, 0.0], [0.0, -15.428, 0.0], [0.0, 0.0, 34.627]], "elements": ["O", "O", "O", "Al", "Al", "Al", "O", "O", "O", "O", "O", "O", "Al", "Al", "Al", "Al", "Al", "Al", "O", "O", "O", "O", "O", "O", "Al", "Al", "Al", "O", "O", "O", "Li", "Li", "Li", "O", "O", "O", "Li", "Li", "Li", "Li", "Li", "Li", "O", "O", "O", "Li", "Li", "Li", "O", "O", "O", "Al", "Al", "Al", "O", "O", "O", "O", "O", "O", "Al", "Al", "Al", "Al", "Al", "Al", "O", "O", "O", "O", "O", "O", "Al", "Al", "Al", "O", "O", "O", "Li", "Li", "Li", "O", "O", "O", "Li", "Li", "Li", "Li", "Li", "Li", "O", "O", "O", "Li", "Li", "Li", "O", "O", "O", "Al", "Al", "Al", "O", "O", "O", "O", "O", "O", "Al", "Al", "Al", "Al", "Al", "Al", "O", "O", "O", "O", "O", "O", "Al", "Al", "Al", "O", "O", "O", "Li", "Li", "Li", "O", "O", "O", "Li", "Li", "Li", "Li", "Li", "Li", "O", "O", "O", "Li", "Li", "Li", "Sb", "Sb", "Sb", "Sb", "Sb", "Sb", "Sb", "Sb", "Sb", "Sb", "Sb", "Sb", "Sb", "Sb", "Sb", "Sb", "Sb", "Sb", "Sb", "Sb", "Sb", "Sb", "Sb", "Sb", "Sb", "Sb", "Sb", "Sb", "Sb", "Sb", "Sb", "Sb", "Sb", "Sb", "Sb", "Sb", "Sb", "Sb", "Sb", "Sb", "Sb", "Sb", "Sb", "Sb", "Sb", "Sb", "Sb", "Sb"], "positions_angstrom": [[-4.962, -8.987, 5.5], [-4.962, -3.844, 5.5], [-4.962, -14.129, 5.5], [-6.441, -9.545, 6.029], [-6.441, -4.403, 6.029], [-6.441, -14.688, 6.029], [-7.016, -5.974, 5.919], [-7.016, -0.831, 5.919], [-7.016, -11.116, 5.919], [-2.26, -9.389, 6.5], [-2.26, -4.246, 6.5], [-2.26, -14.532, 6.5], [-2.227, -5.906, 6.811], [-2.227, -0.763, 6.811], [-2.227, -11.049, 6.811], [-3.824, -8.58, 6.714], [-3.824, -3.437, 6.714], [-3.824, -13.723, 6.714], [-3.62, -6.849, 6.876], [-3.62, -1.706, 6.876], [-3.62, -11.992, 6.876], [-7.287, -8.594, 7.191], [-7.287, -3.451, 7.191], [-7.287, -13.737, 7.191], [-7.358, -6.844, 7.348], [-7.358, -1.701, 7.348], [-7.358, -11.986, 7.348], [-0.974, -6.59, 7.739], [-0.974, -1.447, 7.739], [-0.974, -11.732, 7.739], [-1.046, -8.687, 7.747], [-1.046, -3.544, 7.747], [-1.046, -13.83, 7.747], [-4.386, -9.198, 8.312], [-4.386, -4.056, 8.312], [-4.386, -14.341, 8.312], [-4.598, -6.108, 8.351], [-4.598, -0.965, 8.351], [-4.598, -11.25, 8.351], [-6.155, -8.644, 8.861], [-6.155, -3.502, 8.861], [-6.155, -13.787, 8.861], [-6.369, -6.605, 8.8], [-6.369, -1.463, 8.8], [-6.369, -11.748, 8.8], [-1.721, -6.755, 9.482], [-1.721, -1.612, 9.482], [-1.721, -11.898, 9.482], [-1.756, -8.794, 9.534], [-1.756, -3.651, 9.534], [-1.756, -13.937, 9.534], [-3.392, -9.374, 9.764], [-3.392, -4.231, 9.764], [-3.392, -14.517, 9.764], [-3.394, -5.992, 9.971], [-3.394, -0.849, 9.971], [-3.394, -11.135, 9.971], [-7.113, -9.42, 10.343], [-7.113, -4.277, 10.343], [-7.113, -14.562, 10.343], [-6.919, -6.032, 10.374], [-6.919, -0.89, 10.374], [-6.919, -11.175, 10.374], [-0.527, -8.615, 10.778], [-0.527, -3.472, 10.778], [-0.527, -13.757, 10.778], [-0.321, -6.861, 10.824], [-0.321, -1.718, 10.824], [-0.321, -12.004, 10.824], [-4.084, -8.567, 11.161], [-4.084, -3.424, 11.161], [-4.084, -13.71, 11.161], [-4.077, -6.813, 11.372], [-4.077, -1.671, 11.372], [-4.077, -11.956, 11.372], [-5.701, -6.215, 11.634], [-5.701, -1.071, 11.633], [-5.7, -11.356, 11.634], [-5.728, -9.325, 11.824], [-5.727, -4.186, 11.817], [-5.729, -14.469, 11.824], [-1.089, -9.201, 12.343], [-1.085, -4.062, 12.344], [-1.092, -14.347, 12.34], [-1.238, -6.127, 12.373], [-1.242, -0.981, 12.367], [-1.24, -11.266, 12.368], [-2.901, -8.683, 12.804], [-2.895, -3.543, 12.802], [-2.903, -13.829, 12.809], [-3.051, -6.638, 12.795], [-3.055, -1.488, 12.795], [-3.052, -11.776, 12.793], [-6.48, -6.77, 13.301], [-6.49, -1.641, 13.285], [-6.489, -11.909, 13.294], [-6.515, -8.765, 13.478], [-6.512, -3.628, 13.466], [-6.52, -13.904, 13.473], [-0.051, -9.39, 13.757], [-0.045, -4.252, 13.76], [-0.053, -14.536, 13.754], [-0.027, -6.013, 13.972], [-0.028, -0.869, 13.96], [-0.034, -11.15, 13.968], [-3.835, -9.43, 14.361], [-3.825, -4.295, 14.352], [-3.849, -14.576, 14.371], [-3.566, -6.063, 14.376], [-3.576, -0.915, 14.375], [-3.572, -11.196, 14.37], [-5.336, -8.599, 14.806], [-5.326, -3.464, 14.787], [-5.344, -13.725, 14.802], [-5.07, -6.85, 14.81], [-5.077, -1.711, 14.801], [-5.077, -11.98, 14.795], [-0.748, -8.615, 15.204], [-0.743, -3.476, 15.204], [-0.763, -13.762, 15.192], [-0.68, -6.833, 15.428], [-0.688, -1.694, 15.416], [-0.696, -11.984, 15.414], [-2.307, -6.19, 15.588], [-2.312, -1.046, 15.578], [-2.316, -11.33, 15.58], [-2.408, -9.379, 15.645], [-2.402, -4.238, 15.647], [-2.413, -14.528, 15.652], [-6.02, -9.154, 16.303], [-6.001, -4.012, 16.285], [-6.046, -14.268, 16.294], [-6.004, -5.814, 16.037], [-6.068, -0.636, 15.937], [-6.016, -10.964, 16.029], [-6.538, -7.736, 17.291], [-6.509, -2.554, 17.204], [-6.61, -12.897, 17.314], [-7.67, -6.418, 16.734], [-7.668, -1.259, 16.698], [-7.687, -11.566, 16.718], [-7.787, -4.528, 16.569], [-7.842, -14.827, 16.555], [-7.81, -9.686, 16.522], [-9.183, -6.878, 19.698], [-7.198, -18.503, 19.891], [-9.177, -14.592, 19.712], [-7.133, -10.682, 19.771], [-5.134, -6.896, 19.838], [-11.214, -18.449, 19.731], [-5.125, -14.61, 19.751], [-11.229, -10.715, 19.731], [-7.195, -5.616, 21.352], [-5.134, -17.136, 21.329], [-7.162, -13.263, 21.276], [-5.118, -9.413, 21.372], [-11.174, -5.534, 21.3], [-9.228, -17.094, 21.302], [-11.187, -13.246, 21.268], [-9.203, -9.398, 21.292], [-11.202, -7.879, 23.776], [-9.182, -4.022, 23.776], [-11.202, -15.593, 23.776], [-9.182, -11.736, 23.776], [-7.161, -7.879, 23.776], [-5.141, -4.022, 23.776], [-7.161, -15.593, 23.776], [-5.141, -11.736, 23.776], [-9.182, -6.593, 25.286], [-7.161, -18.164, 25.286], [-9.182, -14.307, 25.286], [-7.161, -10.45, 25.286], [-5.141, -6.593, 25.286], [-11.202, -18.164, 25.286], [-5.141, -14.307, 25.286], [-11.202, -10.45, 25.286], [-7.161, -5.307, 27.558], [-5.141, -16.878, 27.558], [-7.161, -13.021, 27.558], [-5.141, -9.164, 27.558], [-11.202, -5.307, 27.558], [-9.182, -16.878, 27.558], [-11.202, -13.021, 27.558], [-9.182, -9.164, 27.558], [-11.202, -7.879, 29.068], [-9.182, -4.022, 29.068], [-11.202, -15.593, 29.068], [-9.182, -11.736, 29.068], [-7.161, -7.879, 29.068], [-5.141, -4.022, 29.068], [-7.161, -15.593, 29.068], [-5.141, -11.736, 29.068]]}, "run_times": ["search of a film's placings with PET-MAD (192 atoms): 89 s on 16 vCPUs (AMD EPYC).", "r²SCAN+rVV10 relaxation of a slab, 5 runs (48 to 192 atoms): 68 to 308 s each on 16 vCPUs (AMD EPYC, Intel Xeon).", "r²SCAN+rVV10 levels of a slab (192 atoms): 185 s on 16 vCPUs (AMD EPYC)."]}